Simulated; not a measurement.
{"material": "amorphous Y₀.₉Ga₀.₁O₁.₅ on monolayer MoS₂", "family": "amorphous insulators on monolayer channels", "design": {"channel": "MoS2", "host": "Y", "guest": "Ga", "share": 0.1, "nitrogen": 0}, "what": "one periodic stack of amorphous Y₀.₉Ga₀.₁O₁.₅ and monolayer MoS₂, with two interfaces", "formula": "Ga4Mo12Y40H8O70S24", "method": "A stack is periodic, with one perfect trigonal prismatic sheet of 12 formula units between the two faces of a film of the insulator. The film was melted and quenched alone by the learned potential PET-MAD, with every mass set to 25 u, and four hydrogens on each face, which extra anions balance (two H₂O in an oxide). Restraints kept it within 21 Å, the anions apart, and each hydrogen on an anion near its face. That potential, with D3's dispersion, laid the sheet on the film and set the stack's height. Then r²SCAN+rVV10 relaxed its atoms for up to about eight steps at Γ, and r²SCAN at one other k-point lined up the sheet and the film's middle by the potentials at their atoms. The insulator's edges are medians over 6 cells of the glass alone, which PET-MAD quenched and r²SCAN relaxed. They are from PBE0 with 1/ε∞ of exact exchange, in one snapshot of PET-MAD's zero-point and 300 K vibrations. The sheet is cut from the 2H crystal, as r²SCAN+rVV10 relaxes that. Its edges are the free sheet's in HSE06, each moved as spin–orbit coupling moves r²SCAN's. The code is our DFT code, but for the crystal, the spin–orbit shifts and the glass's ε∞, which are VASP's.", "check_against_measurements": {"summary": "This method failed its check, against 20 barriers for holes by photoemission on MoS₂ and WS₂ of one or more layers. A change of insulator was 1.31 eV off (root mean square), where 0.5 was allowed and predicting no change gives 1.28. The values were 1.0 eV off, and the worst, one each of TiO₂ and ZnO, 2.5 eV. Three changes of channel on silica were 0.95 eV off, against 0.57. Six conduction edges by internal photoemission were from 0.4 eV too low to 1.4 eV too high. These figures are from before hydrogen was tethered to the anions in the melt. The channel's gap, which the barrier for electrons subtracts, is unchecked, as are the density, the permittivity and the bonds.", "properties": {}}, "caveats": ["The barriers rest on the dipoles of the film's faces, which the potential and the assumed amount of hydrogen set, and the standard errors leave that out. The potential feels no long-range field, and nothing keeps a film unpolarised. So a stack's barriers are for the film's middle, between faces whose own can differ by 2 eV. An insulator that is grown on a sheet may meet it quite differently, and its screening of the sheet's gap isn't included.", "A stack has a gap if r²SCAN gives it over 0.3 eV at its one k-point. The others are averaged in, and the mean is unsound if they are the majority.", "By our own rule, a cell is partly crystallised if its cations' strongest Bragg peak is over half a perfect crystal's. Glassy ones have 0.15 to 0.4 of it, and some lie between.", "The hybrid's gaps of these glasses can miss those of real films by about 2 eV either way. Silica's is 9.9 eV against a measured 8.9 (Afanas'ev and Stesmans, 2000).", "The quick quench leaves defects in some films, such as molecules of water, or silicon with under four anions."], "this_stack": {"electron_barrier_ev": 3.524, "hole_barrier_ev": 0.078, "r2scan_gap_at_one_k_point_ev": 1.109}, "mean_of_all_stacks": {"electron_barrier_ev": 3.301, "hole_barrier_ev": 0.289, "percent_with_a_gap": 100.0}, "partly_crystallised": false, "strongest_bragg_peak_of_the_cations": 0.433, "closest_pair_across_without_hydrogen": {"atoms": "S–O", "angstrom": 2.82}, "hydrogens_on_no_anion": 0, "oxygens_with_two_or_more_hydrogens": 0, "quench_ps": 15.6, "structure_from_learned_potential": {"lattice_angstrom": [[11.0, 0.0, 0.0], [-5.5, 9.526, 0.0], [0.0, 0.0, 24.789]], "sites_fractional": [["Mo", 0.1548, 0.6427, 0.0544], ["S", 0.8213, 0.3101, 0.9931], ["S", 0.8214, 0.3115, 0.119], ["Mo", 0.3219, 0.9768, 0.0555], ["S", 0.9879, 0.6423, 0.9921], ["S", 0.9896, 0.6435, 0.1172], ["Mo", 0.1544, 0.1431, 0.0553], ["S", 0.822, 0.8096, 0.992], ["S", 0.823, 0.8087, 0.1169], ["Mo", 0.3202, 0.4756, 0.054], ["S", 0.9889, 0.1446, 0.9928], ["S", 0.9884, 0.1439, 0.1186], ["Mo", 0.4871, 0.8097, 0.0554], ["S", 0.153, 0.4757, 0.9916], ["S", 0.1561, 0.4784, 0.1175], ["Mo", 0.4886, 0.309, 0.0552], ["S", 0.1558, 0.9775, 0.9924], ["S", 0.1543, 0.9761, 0.1183], ["Mo", 0.6543, 0.6421, 0.0545], ["S", 0.3213, 0.3084, 0.9922], ["S", 0.3217, 0.3094, 0.1168], ["Mo", 0.8234, 0.9774, 0.0554], ["S", 0.4867, 0.6448, 0.9923], ["S", 0.4871, 0.6416, 0.1166], ["Mo", 0.6552, 0.1455, 0.0561], ["S", 0.3216, 0.8104, 0.9922], ["S", 0.3197, 0.808, 0.1178], ["Mo", 0.8214, 0.476, 0.0555], ["S", 0.4889, 0.1429, 0.9929], ["S", 0.4881, 0.144, 0.1183], ["Mo", 0.9896, 0.8098, 0.0546], ["S", 0.6554, 0.4742, 0.9931], ["S", 0.6548, 0.4775, 0.1181], ["Mo", 0.9878, 0.3105, 0.0558], ["S", 0.6563, 0.979, 0.9942], ["S", 0.6552, 0.9771, 0.1178], ["Ga", 0.8885, 0.2879, 0.7451], ["Y", 0.1836, 0.3162, 0.3981], ["O", 0.1633, 0.7405, 0.4226], ["Y", 0.1791, 0.5439, 0.4951], ["O", 0.2907, 0.3302, 0.6009], ["O", 0.3307, 0.4504, 0.2276], ["O", 0.1241, 0.0465, 0.7227], ["O", 0.9069, 0.9748, 0.8574], ["O", 0.2373, 0.4072, 0.7101], ["O", 0.4015, 0.937, 0.5151], ["O", 0.4447, 0.7818, 0.7755], ["Y", 0.6194, 0.3673, 0.7923], ["O", 0.4009, 0.1845, 0.3215], ["O", 0.6006, 0.2032, 0.8531], ["Y", 0.4517, 0.4157, 0.3012], ["O", 0.241, 0.6599, 0.265], ["O", 0.0023, 0.3705, 0.2356], ["Y", 0.7606, 0.6541, 0.6409], ["O", 0.1382, 0.8747, 0.329], ["O", 0.9409, 0.7864, 0.4618], ["Y", 0.9389, 0.6312, 0.7521], ["Y", 0.8247, 0.5778, 0.511], ["O", 0.4342, 0.7991, 0.6672], ["Y", 0.223, 0.6363, 0.364], ["O", 0.9681, 0.7414, 0.6744], ["O", 0.9756, 0.1977, 0.7743], ["Y", 0.1652, 0.8107, 0.2527], ["O", 0.8005, 0.5517, 0.8228], ["O", 0.9432, 0.6975, 0.2416], ["O", 0.6977, 0.238, 0.7503], ["O", 0.6727, 0.8812, 0.4339], ["Y", 0.7959, 0.8615, 0.5118], ["O", 0.3355, 0.0528, 0.4284], ["Y", 0.7647, 0.7241, 0.2741], ["O", 0.6666, 0.489, 0.274], ["Y", 0.0569, 0.9594, 0.6336], ["Y", 0.4098, 0.1221, 0.5673], ["O", 0.9779, 0.5393, 0.334], ["Y", 0.488, 0.7917, 0.2687], ["Y", 0.4822, 0.9173, 0.4313], ["O", 0.1893, 0.0497, 0.5471], ["O", 0.3776, 0.0345, 0.7689], ["O", 0.7845, 0.4677, 0.4313], ["O", 0.9525, 0.063, 0.4735], ["Y", 0.0627, 0.67, 0.614], ["O", 0.6423, 0.7712, 0.2144], ["Y", 0.7753, 0.0414, 0.6415], ["Y", 0.2345, 0.6135, 0.7369], ["O", 0.9903, 0.1124, 0.6116], ["O", 0.5935, 0.5883, 0.8862], ["O", 0.6847, 0.7521, 0.7949], ["O", 0.5475, 0.8999, 0.8738], ["O", 0.5416, 0.6532, 0.3142], ["Y", 0.4626, 0.8319, 0.5795], ["Y", 0.5714, 0.6559, 0.4063], ["Y", 0.8585, 0.3352, 0.3861], ["O", 0.5848, 0.075, 0.6205], ["Ga", 0.1794, 0.9383, 0.7639], ["O", 0.2418, 0.9029, 0.6199], ["Y", 0.5265, 0.2816, 0.4312], ["O", 0.381, 0.6687, 0.4253], ["Y", 0.211, 0.3154, 0.7873], ["O", 0.4636, 0.2125, 0.6519], ["O", 0.518, 0.3113, 0.5172], ["Y", 0.5636, 0.0218, 0.7978], ["O", 0.0582, 0.3702, 0.5497], ["Y", 0.1061, 0.1973, 0.5316], ["O", 0.4196, 0.3477, 0.77], ["Y", 0.105, 0.3599, 0.6339], ["O", 0.622, 0.1525, 0.4011], ["O", 0.8816, 0.2696, 0.6684], ["Y", 0.8579, 0.4712, 0.2585], ["O", 0.8039, 0.496, 0.5971], ["Y", 0.8748, 0.158, 0.2743], ["O", 0.7158, 0.4836, 0.7088], ["O", 0.702, 0.9951, 0.7336], ["Y", 0.1641, 0.8765, 0.4889], ["O", 0.4539, 0.4154, 0.3903], ["O", 0.9192, 0.9758, 0.2815], ["O", 0.3651, 0.6267, 0.5464], ["Y", 0.9545, 0.692, 0.3855], ["O", 0.899, 0.7861, 0.5729], ["Y", 0.8155, 0.7345, 0.8574], ["O", 0.81, 0.8682, 0.6793], ["Y", 0.584, 0.765, 0.7145], ["O", 0.5406, 0.5859, 0.6536], ["O", 0.0029, 0.8379, 0.7989], ["O", 0.2384, 0.4379, 0.324], ["O", 0.7598, 0.2736, 0.302], ["Ga", 0.2511, 0.0467, 0.363], ["Y", 0.4374, 0.4767, 0.5394], ["Y", 0.395, 0.9714, 0.6834], ["O", 0.1227, 0.1008, 0.3761], ["O", 0.1464, 0.5659, 0.6538], ["Y", 0.4094, 0.3714, 0.6797], ["O", 0.6785, 0.8922, 0.5739], ["O", 0.0796, 0.4385, 0.4179], ["O", 0.2775, 0.5159, 0.819], ["Y", 0.8973, 0.9725, 0.7634], ["O", 0.8024, 0.7575, 0.3621], ["O", 0.1821, 0.7811, 0.737], ["O", 0.0049, 0.4764, 0.7583], ["Y", 0.4776, 0.682, 0.8446], ["Y", 0.5466, 0.0967, 0.3131], ["Ga", 0.183, 0.4684, 0.2573], ["O", 0.397, 0.9611, 0.2372], ["O", 0.6454, 0.6258, 0.496], ["O", 0.0666, 0.658, 0.5267], ["Y", 0.7016, 0.3115, 0.6557], ["O", 0.2658, 0.3711, 0.4813], ["O", 0.9289, 0.1866, 0.3587], ["Y", 0.8909, 0.9853, 0.3908], ["O", 0.4262, 0.8706, 0.3439], ["O", 0.6608, 0.0021, 0.2719], ["H", 0.6937, 0.855, 0.1933], ["H", 0.336, 0.4406, 0.1893], ["H", 0.4362, 0.0089, 0.2037], ["H", 0.0124, 0.9966, 0.2918], ["H", 0.5706, 0.5295, 0.9174], ["H", 0.5741, 0.1926, 0.8904], ["H", 0.8716, 0.0273, 0.876], ["H", 0.5773, 0.9415, 0.9088]]}, "structure_after_r2scan": {"lattice_angstrom": [[11.0, 0.0, 0.0], [-5.5, 9.526, 0.0], [0.0, 0.0, 24.789]], "sites_fractional": [["Mo", 0.153, 0.619, 0.0555], ["S", 0.8207, 0.2872, 0.9921], ["S", 0.8193, 0.2857, 0.1188], ["Mo", 0.3193, 0.9525, 0.056], ["S", 0.9863, 0.6189, 0.9924], ["S", 0.9865, 0.6186, 0.1186], ["Mo", 0.1528, 0.119, 0.0558], ["S", 0.8192, 0.7846, 0.9922], ["S", 0.8205, 0.7862, 0.1184], ["Mo", 0.3196, 0.453, 0.0554], ["S", 0.9869, 0.1197, 0.9925], ["S", 0.9859, 0.1191, 0.1188], ["Mo", 0.4857, 0.7865, 0.0565], ["S", 0.1528, 0.4526, 0.9923], ["S", 0.1528, 0.4526, 0.1184], ["Mo", 0.4863, 0.2864, 0.0554], ["S", 0.1529, 0.9523, 0.9928], ["S", 0.1523, 0.9518, 0.1192], ["Mo", 0.6525, 0.6198, 0.0559], ["S", 0.3194, 0.286, 0.9923], ["S", 0.3199, 0.2853, 0.1183], ["Mo", 0.8203, 0.9526, 0.0552], ["S", 0.4853, 0.6215, 0.9936], ["S", 0.4862, 0.6197, 0.1189], ["Mo", 0.6538, 0.121, 0.0549], ["S", 0.3195, 0.7862, 0.993], ["S", 0.3183, 0.7853, 0.1193], ["Mo", 0.8199, 0.4525, 0.0557], ["S", 0.4854, 0.1191, 0.9925], ["S", 0.4877, 0.1208, 0.1181], ["Mo", 0.9862, 0.7854, 0.0556], ["S", 0.6536, 0.4532, 0.9931], ["S", 0.6528, 0.4527, 0.1188], ["Mo", 0.9862, 0.286, 0.0556], ["S", 0.653, 0.9528, 0.9928], ["S", 0.6542, 0.9558, 0.1176], ["Ga", 0.8472, 0.2428, 0.7425], ["Y", 0.171, 0.3208, 0.402], ["O", 0.1732, 0.7526, 0.4266], ["Y", 0.1787, 0.5608, 0.4975], ["O", 0.298, 0.3478, 0.5998], ["O", 0.3255, 0.4475, 0.2303], ["O", 0.1206, 0.0434, 0.7277], ["O", 0.8677, 0.9509, 0.8613], ["O", 0.2311, 0.3919, 0.709], ["O", 0.4157, 0.9729, 0.5087], ["O", 0.4085, 0.73, 0.7698], ["Y", 0.6076, 0.3386, 0.7853], ["O", 0.413, 0.2055, 0.3205], ["O", 0.5807, 0.1687, 0.8482], ["Y", 0.4593, 0.433, 0.3037], ["O", 0.2569, 0.6753, 0.2678], ["O", 0.0111, 0.3906, 0.237], ["Y", 0.7717, 0.6717, 0.6425], ["O", 0.1479, 0.8935, 0.336], ["O", 0.9558, 0.8149, 0.4625], ["Y", 0.91, 0.6122, 0.7549], ["Y", 0.8398, 0.6074, 0.514], ["O", 0.517, 0.8837, 0.6609], ["Y", 0.2423, 0.6563, 0.3684], ["O", 0.9829, 0.7608, 0.6781], ["O", 0.9665, 0.1844, 0.7681], ["Y", 0.1687, 0.818, 0.2619], ["O", 0.769, 0.5247, 0.8252], ["O", 0.9538, 0.7172, 0.239], ["O", 0.6538, 0.1999, 0.7337], ["O", 0.7012, 0.907, 0.4308], ["Y", 0.8185, 0.8947, 0.5093], ["O", 0.321, 0.0994, 0.4317], ["Y", 0.7712, 0.7394, 0.2734], ["O", 0.6732, 0.5066, 0.2713], ["Y", 0.0612, 0.9754, 0.633], ["Y", 0.425, 0.152, 0.5658], ["O", 0.9932, 0.5663, 0.3321], ["Y", 0.4979, 0.813, 0.2707], ["Y", 0.5162, 0.9396, 0.4326], ["O", 0.1948, 0.0588, 0.5535], ["O", 0.3524, 0.0029, 0.7648], ["O", 0.8033, 0.4952, 0.4338], ["O", 0.994, 0.0995, 0.4649], ["Y", 0.0853, 0.6894, 0.6194], ["O", 0.6524, 0.7951, 0.2122], ["Y", 0.7631, 0.0406, 0.6319], ["Y", 0.1815, 0.5607, 0.7511], ["O", 0.9875, 0.1159, 0.6056], ["O", 0.5776, 0.5724, 0.8941], ["O", 0.6636, 0.718, 0.7892], ["O", 0.4979, 0.8266, 0.8737], ["O", 0.5533, 0.6743, 0.3138], ["Y", 0.4587, 0.8633, 0.5754], ["Y", 0.5908, 0.6748, 0.4074], ["Y", 0.8644, 0.3564, 0.3873], ["O", 0.6023, 0.1218, 0.6067], ["Ga", 0.1537, 0.9052, 0.7604], ["O", 0.2773, 0.9114, 0.6225], ["Y", 0.5318, 0.3035, 0.4345], ["O", 0.4068, 0.6984, 0.427], ["Y", 0.1966, 0.268, 0.7787], ["O", 0.4715, 0.2349, 0.6507], ["O", 0.5303, 0.345, 0.5198], ["Y", 0.516, 0.9647, 0.8029], ["O", 0.0654, 0.3839, 0.5508], ["Y", 0.1294, 0.22, 0.5319], ["O", 0.4251, 0.3541, 0.7692], ["Y", 0.0998, 0.3611, 0.6348], ["O", 0.6258, 0.1734, 0.402], ["O", 0.8728, 0.2585, 0.6657], ["Y", 0.8659, 0.4908, 0.2597], ["O", 0.8274, 0.525, 0.5984], ["Y", 0.8794, 0.1791, 0.2758], ["O", 0.7048, 0.4853, 0.7058], ["O", 0.6851, 0.9773, 0.7558], ["Y", 0.181, 0.9023, 0.4883], ["O", 0.482, 0.4435, 0.3906], ["O", 0.9153, 0.9907, 0.2793], ["O", 0.3615, 0.651, 0.5502], ["Y", 0.9654, 0.7074, 0.3891], ["O", 0.9005, 0.808, 0.5751], ["Y", 0.7914, 0.7166, 0.8551], ["O", 0.8012, 0.8797, 0.6788], ["Y", 0.5718, 0.7633, 0.7113], ["O", 0.5466, 0.6027, 0.6444], ["O", 0.9729, 0.8237, 0.7981], ["O", 0.2468, 0.4554, 0.3292], ["O", 0.7678, 0.2952, 0.3037], ["Ga", 0.2576, 0.077, 0.3616], ["Y", 0.4511, 0.514, 0.5421], ["Y", 0.4425, 0.0308, 0.6825], ["O", 0.1293, 0.1331, 0.3565], ["O", 0.14, 0.5636, 0.6635], ["Y", 0.4228, 0.3938, 0.6775], ["O", 0.6761, 0.9257, 0.5581], ["O", 0.0849, 0.4582, 0.4189], ["O", 0.2414, 0.4591, 0.8205], ["Y", 0.877, 0.9576, 0.7653], ["O", 0.8149, 0.7703, 0.3604], ["O", 0.1399, 0.7308, 0.761], ["O", 0.9412, 0.4319, 0.7592], ["Y", 0.4522, 0.6202, 0.8339], ["Y", 0.5531, 0.1173, 0.3141], ["Ga", 0.19, 0.4823, 0.2624], ["O", 0.3899, 0.9715, 0.2392], ["O", 0.6609, 0.6565, 0.4964], ["O", 0.0798, 0.6849, 0.5314], ["Y", 0.7185, 0.332, 0.648], ["O", 0.2798, 0.3993, 0.4816], ["O", 0.9259, 0.2008, 0.3606], ["Y", 0.9074, 0.9995, 0.3861], ["O", 0.4434, 0.894, 0.3458], ["O", 0.6643, 0.0285, 0.2645], ["H", 0.7096, 0.8945, 0.2051], ["H", 0.3376, 0.4529, 0.1919], ["H", 0.4339, 0.0241, 0.207], ["H", 0.0123, 0.0243, 0.2897], ["H", 0.5659, 0.4807, 0.8998], ["H", 0.5901, 0.1847, 0.8865], ["H", 0.841, 0.0132, 0.8778], ["H", 0.5459, 0.8677, 0.9069]]}, "definitions": "The barrier for holes is the channel's valence edge less the insulator's, and that for electrons is the insulator's conduction edge less the channel's. By our own rule, the glass's valence edge passes over one filled level for every 20 anions, which in oxides usually puts it 0.2 to 0.7 eV under the highest, and with nitrogen can put it further. Its conduction edge passes over up to as many empty levels that are spread over fewer than ten atoms.", "run_times": ["r²SCAN and HSE06 on the channel in our DFT code, 2 runs (3 to 12 atoms): 8 to 30 s each on 16 vCPUs (AMD EPYC, Intel Xeon).", "melt, quench and vibrations of the glass with PET-MAD, 6 runs (100 atoms): 735 to 2,559 s each on 4 vCPUs (AMD EPYC, Intel Xeon).", "r²SCAN relaxation of the glass in our DFT code, 6 runs (100 atoms): 115 to 402 s each on 16 vCPUs (AMD EPYC, Intel Xeon).", "levels of the glass in our DFT code, once with HSE06 and twice with dielectric-dependent PBE0, 6 runs (100 atoms): 218 to 368 s each on 16 vCPUs (AMD EPYC).", "melt and quench of the film with PET-MAD, 16 runs (122 atoms): 1,410 to 2,651 s each on 4 vCPUs (AMD EPYC).", "relaxation of the sheet on the film with PET-MAD and D3, 16 runs (158 atoms): 392 to 1,080 s each on 4 vCPUs (AMD EPYC).", "r²SCAN+rVV10 relaxation of the stack in our DFT code, 16 runs (158 atoms): 68 to 136 s each on 16 vCPUs (AMD EPYC, Intel Xeon)."]}